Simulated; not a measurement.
{"formula": "Ca6N3ICl2", "space_group": "P-3m1", "property": "orbital make-up of the electronic states", "method": {"name": "r²SCAN, with Löwdin's projections of the states", "program": "our DFT code", "known_error": "In our tests on 61 crystals, our DFT code and VASP agreed within 0.05 eV on a centre and 1 point on a share nine times in ten, but another choice of orbitals often changes a share by 10 to 60% of itself, and typically moves a centre by 0.1 eV, or by 0.3 for an early metal's d and 0.7 for a metal's p."}, "notes": ["Our DFT code projects the states on free atoms' orbitals, made orthogonal by Löwdin's method, and our own script averages over energy, so counts and shares are approximate.", "A shell's centre is the mean energy of the middle 80% of its filled states, over all its element's atoms, and its marks are the means around their 10% and 90% points. Its count includes its share of the bonds, so a formally empty shell has one too.", "What a shell has below the lowest energy that is counted, as in the 2s bands of N, O and F, is left out, so its count can be short.", "Energies are from the valence-band top, and states are counted down to −12 eV. A shell may have gaps between its marks, so its centre is a mean and needn't be a level. Weight in a distant band can pull a mark far out, and the centre too.", "The shares of the highest filled and the lowest empty state are means over any states that are degenerate with them. Those within 0.3 eV can differ, since a flatter band nearby can outweigh that state.", "The rest of the states lies in shells that aren't named, such as most elements' outer s, or in no orbital, as between the atoms. Most metals' empty p shells aren't projected on, so their neighbours' counts and shares take in part of that weight.", "The empty d shell of Ca is projected on for the shares, and not for the counts.", "The d shell of Ca is wide enough to take in part of the neighbours' states, so its weight in the filled states can be too high.", "These states are calculated without spin–orbit coupling, which would split I 5p.", "The remaining notes are on the crystal's structure and ground state.", "The gap in r²SCAN is typically 20 to 30% too narrow, by our tests.", "With spin–orbit coupling a gap in r²SCAN is usually too narrow, so it needn't be nearer the real one than the gap without."], "structure": {"cell": {"a": 3.705, "c": 20.395}, "sites": [["Ca", "2c", 0, 0, 0.2603], ["Ca", "2d", "1/3", "2/3", 0.0594], ["Ca", "2d", "1/3", "2/3", 0.6209], ["N", "1a", 0, 0, 0], ["N", "2d", "1/3", "2/3", 0.3197], ["I", "1b", 0, 0, 0.5], ["Cl", "2d", "1/3", "2/3", 0.8401]], "relaxed_in": "r²SCAN", "starting_structure": "a calculated one, made by putting other elements into a structure from the Materials Project or the Crystallography Open Database and relaxing it with the learned potential PET-OMat"}, "values": {"filled_shells": {"N 2p": {"electrons_per_atom": 4.9, "centre_eV": -0.47, "lower_mark_eV": -1.0, "upper_mark_eV": -0.2}, "I 5p": {"electrons_per_atom": 5.7, "centre_eV": -2.96, "lower_mark_eV": -4.4, "upper_mark_eV": -1.0}, "Cl 3p": {"electrons_per_atom": 5.8, "centre_eV": -4.79, "lower_mark_eV": -5.5, "upper_mark_eV": -4.0}}, "shares_within_0.3_eV_of_the_valence_band_top_percent": {"N 2p": 76, "Ca 3d": 19, "I 5p": 1, "the rest": 3}, "shares_within_0.3_eV_of_the_conduction_band_bottom_percent": {"Ca 3d": 91, "N 2p": 1, "the rest": 7}, "shares_of_the_highest_filled_state_percent": {"N 2p": 49, "I 5p": 37, "Ca 3d": 12, "Cl 3p": 1, "the rest": 1}, "shares_of_the_lowest_empty_state_percent": {"Ca 3d": 92, "the rest": 8}}, "ground_state": {"method": "r²SCAN", "program": "our DFT code", "energy_above_hull_meV_per_atom": 9, "magnetic_order": "none"}, "run_times": {"this_property": ["Our DFT code, r²SCAN single point with density of states, 2 runs (12 atoms, 192 k-points, 867-point k-mesh for the density of states): 20 to 33 s each on 16 vCPUs (Intel Xeon).", "Of these, the runs added for the analysis of the shells (methods run: r²SCAN) used 5.3 vCPU-minutes.", "Of these, the runs added for the analysis of the band edges (methods run: r²SCAN) used 8.8 vCPU-minutes.", "A calculation may also rest on runs that weren't added for it."]}}